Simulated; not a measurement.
{"fragment": "Al(acac)I", "formula": "AlC5H7O2I", "abbreviations": {"acac": "acetylacetonate, C5H7O2"}, "face": "NiAl(100)", "about": "Part of a network of reactions for the thermal atomic layer deposition of NiAl on itself. The slab was cut from the crystal at rev-vdW-DF2's lattice (a = 2.881 Å), and is 8.6 Å thick, with its lowest 57% of atoms held and Al outermost. In rev-vdW-DF2 its surface energy is 26% above that of the lowest face that was tried, (110), at chemical potentials midway between those of the film's equilibria with its two neighbouring solids. In rev-vdW-DF2's tests of this slab with Cl, CO and an adatom, a finer k-mesh than the energies' moved an energy of adsorption by up to 0.02 eV (1.4%), a wider cell (where the site was the same) by 0.007 eV (0.4%), and more held layers by 0.03 eV (1.9%), where the percentages are of those energies' mean size.", "method": "Plane-wave PAW DFT. rev-vdW-DF2 made the structures and vibrations, from starts that learned potentials proposed, and r²SCAN+rVV10, optB88-vdW and RPBE are single points on those structures. optB88-vdW is close kin to rev-vdW-DF2, so their agreement shows little, and RPBE has no dispersion, so it binds large fragments too weakly. A star marks what is adsorbed. Each fragment is alone in its cell on a clean face, where a film that grows is crowded and rough. Energies are electronic, with no zero-point energy unless they say so. The slab is Al48Ni36, with its lowest 48 atoms held, in a cell of 1.00 nm² by 27.5 Å, with a dipole correction. Its k-mesh is 2×2 shifted for structures and 3×3 shifted for energies, which are extrapolated from a Gaussian smearing of 0.2 eV. Each energy had a search for lower electronic states. rev-vdW-DF2's also tested for a magnet, and the other methods have spin only where it found one. Free molecules and solids were relaxed in rev-vdW-DF2 too, in cells and meshes of their own, and each method has one cutoff for them and the slab. Atoms count as bonded within 1.22 times the sum of their covalent radii plus 0.1 Å, and hollows of different stacking aren't told apart. Wavenumbers are with the slab held still, so by the reduced mass the stretch of a bond to one of its atoms is too low, by up to about half where that atom is much the lighter.", "search": "The learned potential PET-MAD relaxed 112 starts, which were made by docking it at random sites. It then tried 96 changes to the lowest. Another learned potential relaxed 144 more starts. DFT relaxed 5 of the proposed structures.", "known_errors": ["Against 9 binding energies of H, O and small molecules on Ru, Rh and Ir, derived from measurements, the mean absolute error was 0.33 eV (29% of the mean size) in rev-vdW-DF2, 0.49 (43%) in r²SCAN+rVV10, 0.33 (29%) in optB88-vdW and 0.29 (25%) in RPBE. In rev-vdW-DF2, all of them were too strong. RPBE's error is mostly that of NH₃ and two alkanes, which it binds too weakly or not at all. In rev-vdW-DF2, 7 differences between them of over 0.2 eV (0.61 on average) were 25% off, and 100% had the right sign. So rev-vdW-DF2 missed our pass mark (0.2 eV and 25%, with differences under 50% off and 85% right in sign). Trends between faces are barely tested. No measured case had a halogen, a precursor or a large ligand, or was on Mo or a compound.", "In all 26 whole reactions that were checked against tabulated enthalpies (of metal halides, carbonyls and RuO₄), all four methods put the way from the gaseous precursor to the film too far uphill, by a mean 1.6 to 1.9 eV a molecule (47% to 57% of the mean size). Their spread doesn't show this error, and how it's shared among the steps is unknown.", "A random 75 early fragments were searched again, about three times as hard and from another seed. In rev-vdW-DF2 that found a state over 0.1 eV lower (3% of a mean formation energy) in 6 of them, by at most 0.8 eV. The larger ones among them had had about 50 to 65 starts on PET-MAD, where later ones have 112."], "first_starts_that_became_something_else_on_PET-MAD": {"Al(acac)* + I*": 28, "AlO(CH3CCHC(CH3)O)I*": 1, "AlO2(CH3CCHCCH3)I*": 1}, "formation_energy_eV": {"reaction": "Al(solid) + 5 CH4(g) + 2 H2O(g) + HI(g) → Al(acac)I* + 9 H2(g)", "rev-vdW-DF2": -0.56, "r²SCAN+rVV10": -0.29, "optB88-vdW": -1.11, "RPBE": 2.26, "range": "3.37 eV, 319% of their mean size (0.82 eV without RPBE)", "signs": "differ, but only by RPBE's"}, "in_rev-vdW-DF2": {"bonded": "C to 1 Al (×2); O to 1 Al (×2)", "bonds_to_the_slab_Å": {"C6–Al(s)": [2.07], "O7–Al(s)": [1.83], "C10–Al(s)": [2.07], "O15–Al(s)": [1.83]}, "own_bonds_Å": {"Al1–C6": 2.46, "C2–C6": 1.51, "Al1–O7": 1.83, "C6–O7": 1.6, "Al1–C8": 1.99, "C6–C8": 1.52, "Al1–C10": 2.46, "C8–C10": 1.52, "C10–C11": 1.51, "Al1–O15": 1.83, "C10–O15": 1.6, "Al1–I16": 2.51}, "bader_charge_e": -2.41, "bader_charges_e": {"Al1": 2.26, "C2": 0.02, "C6": -0.29, "O7": -1.41, "C8": -0.55, "C10": -0.29, "C11": 0.02, "O15": -1.41, "I16": -0.75}, "work_function_eV": {"clean": 4.22, "with_it": 4.18}, "largest_move_of_a_slab_atom_Å": 0.14, "poses_and_their_eV_above_it_on_the_structures_mesh": [["C to 1 Al (×2); O to 1 Al (×2)", 0.0], ["Al to 3 Al; C to 1 Al; O to 1 Al (×2)", 0.13], ["Al to 3 Al; O to 1 Al (×2); C to 1 Al", 0.15], ["Al to 2 Al; C to 1 Al (×2); O to 1 Al; I to 1 Al", 0.22]], "structure_Å": "Al1 0.00 0.00 2.89; C2 -0.83 3.22 2.92; H3 -1.81 3.50 2.49; H4 -1.03 2.75 3.90; H5 -0.26 4.14 3.09; C6 -0.05 2.29 2.01; O7 -1.02 1.04 1.78; C8 1.10 1.65 2.76; H9 1.54 2.30 3.53; C10 2.14 0.83 2.01; C11 3.29 0.47 2.92; H12 3.92 1.36 3.09; H13 3.93 -0.32 2.48; H14 2.93 0.11 3.90; O15 1.35 -0.54 1.78; I16 -1.25 -1.87 4.01; Al(s) 0.26 2.99 0.08; Al(s) -1.34 0.67 0.02; Al(s) 2.66 1.39 0.08; Al(s) 1.14 -0.98 0.02"}, "run_times": ["a search for a fragment's poses with the learned potential PET-MAD (100 atoms): 1,042 s on 16 vCPUs (AMD EPYC).", "relaxations with a learned potential, and not DFT (100 atoms): 24 s on one shared H100.", "rev-vdW-DF2 relaxation of a slab, 6 runs (84 to 100 atoms): 53 to 372 s each on 16 vCPUs (AMD EPYC, Intel Xeon).", "rev-vdW-DF2 single point on a slab, with a search for lower electronic states, 3 runs (84 to 100 atoms): 37 to 500 s each on 16 vCPUs (AMD EPYC, Intel Xeon).", "r²SCAN+rVV10 single point on a slab, with a search for lower electronic states, 2 runs (84 to 100 atoms): 130 to 344 s each on 16 vCPUs (AMD EPYC, Intel Xeon).", "optB88-vdW single point on a slab, with a search for lower electronic states, 2 runs (84 to 100 atoms): 69 to 73 s each on 16 vCPUs (Intel Xeon).", "RPBE single point on a slab, with a search for lower electronic states, 2 runs (84 to 100 atoms): 44 to 45 s each on 16 vCPUs (Intel Xeon).", "rev-vdW-DF2 force constants of an adsorbate by finite differences in the DFT code, 3 runs (100 atoms): 465 to 1,705 s each on 16 vCPUs (AMD EPYC, Intel Xeon)."]}